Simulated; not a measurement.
{"material": "amorphous SiO₂/largely crystalline HfO₂ with an oxide layer of 75% Ge and 25% Po", "family": "dipole layers between amorphous silica and largely crystalline hafnia", "design": {"dopant": "Po", "codopant": "Ge", "share": 75}, "added_cations_1e14_per_cm2": {"Ge": 5.44, "Po": 1.81}, "method": "Learned potentials made this structure. NEP89 quenched the two films, and PET-MAD relaxed them, and then, with every mass set to 25 u, melted the middle of the stack at 5000 K, held it at 3200 K for 4.5 ps, cooled it to 1400 K in 9 ps and then to 100 K, and relaxed it. r²SCAN at 500 eV (PAW, Γ point, dipole correction) then relaxed it for up to 12 steps, towards 0.12 eV/Å. Atoms tagged 0 stayed where the potentials put them, and those tagged 2 moved as one body. The undoped stacks' and crystalline oxides' values were calculated beforehand in the DFT code, with the same PAW files. A threshold shift is the vacuum step of a blank, which is the same stack with a layer of HfO₂, less this stack's.", "check_against_measurements": "This method missed its check: for six elements, differences between mean shifts were 0.32 V off, where 0.25 was allowed and predicting no change gives 0.44. That supports a large change's direction, and not its size. The other quantities are unchecked. No measured shift was compared for Ge. No measured shift was compared for Po.", "limits": "There is no silicon channel, gate metal or fixed charge, and the layer was put at the interface by hand. The potentials have no explicit long-range electrostatics. PET-MAD's energies favour large dipoles more than r²SCAN's do, so it probably exaggerates differences between layers. The slab's free faces can set its gap. The melt's height is fixed by an assumed volume for each oxide, which the added thickness mostly repeats.", "note": "This is one small glass. Its step scatters from glass to glass by 0.6 to 1.2 V, depending on the layer, so only the mean of many is a prediction. A state's shares are as the DFT code divides it among the atoms, and another division would give other shares.", "zero_of_the_shifts": "The blank only adds HfO₂ to HfO₂, which should shift nothing, yet its vacuum step lies 0.26 ± 0.05 V from that of the stack with no layer, for an unknown cause. So the zero of these shifts is unsure by about that much, and those from the blank were mostly more negative than the measured ones.", "threshold_shift_of_all_cells_V": {"mean": -0.609, "standard_error": 0.074, "cells": 126, "mean_from_the_stack_with_no_layer": -0.348}, "r2SCAN": {"vacuum_step_hafnia_less_silica_eV": -0.638, "slab_gap_eV": 3.335, "highest_filled_state_shares": {"O": 0.94, "Si": 0.0, "Hf": 0.06, "Ge": 0.0, "Po": 0.0}, "lowest_empty_state_shares": {"O": 0.47, "Si": 0.03, "Hf": 0.04, "Ge": 0.02, "Po": 0.44}, "threshold_shift_V": -0.246, "largest_force_left_eV_per_angstrom": 0.054, "dopants": {"Ge": {"effective_coordination_number": 4.17, "oxygen_bond_angstrom": 1.776, "share_of_its_oxygens_on_Si": 0.1, "share_of_its_oxygens_on_Hf": 0.67}, "Po": {"effective_coordination_number": 4.06, "oxygen_bond_angstrom": 2.125, "share_of_its_oxygens_on_Si": 0.5, "share_of_its_oxygens_on_Hf": 0.5}}, "Si_O_Si_bridges": 41, "oxygens_on_one_Si": 14, "O_O_bonds": 0}, "structure_from_the_learned_potentials": {"cell_angstrom": [10.5, 10.5, 29.0], "elements": "O Si O O O O Si O O O Si O O Si O O Si Si Si O O Si O O O Si Si O Si O O O Si O O Si Si O O Si O Si O Si O O O O Si Si O O Si O O Si O O Si O O O O O O O Si O O O Si O O O Hf O O O O O Hf O O Hf O O Hf O O O Hf O O O Hf O O O Hf O Hf O O O O O O O O O O O Hf O O Hf Hf Hf O O Hf O O Hf Hf Hf Hf Hf Hf Hf O O O Hf Hf Hf O O O O O O Hf O O O Ge Ge Ge Ge O O O O O Ge Po O O O O Ge O Po O O O O", "tags": "010010001011001101110100101100110100100110001000000100100001011101101111112212221112112212212112212111222112122222112122222121222111111121111212111111111111111111111111", "positions_angstrom": [[7.891, 5.193, 6.321], [8.624, 2.058, 11.294], [6.822, 0.282, 8.05], [1.609, 0.13, 8.001], [1.584, 2.155, 10.22], [0.536, 1.276, 5.879], [8.693, 3.921, 6.985], [8.406, 7.182, 8.022], [3.331, 5.678, 13.825], [0.491, 7.145, 7.914], [8.85, 4.76, 10.082], [7.744, 1.881, 9.905], [2.058, 3.404, 5.371], [9.74, 7.282, 8.96], [9.776, 6.099, 10.072], [5.765, 7.483, 10.882], [4.563, 2.6, 8.259], [4.964, 5.639, 13.912], [7.021, 4.06, 18.446], [7.386, 5.249, 10.587], [5.439, 8.671, 7.754], [9.137, 10.159, 9.895], [3.94, 5.146, 5.232], [1.858, 6.798, 5.641], [2.416, 4.841, 9.546], [4.308, 0.776, 5.93], [5.932, 5.859, 10.896], [5.538, 4.445, 14.845], [6.03, 9.64, 8.904], [7.02, 7.79, 5.848], [1.099, 7.142, 15.406], [8.055, 10.043, 14.334], [7.302, 1.797, 8.316], [9.923, 8.732, 9.701], [4.41, 7.724, 5.486], [0.564, 7.515, 6.318], [6.633, 0.053, 14.895], [9.622, 7.086, 5.69], [4.414, 2.258, 5.182], [2.622, 3.432, 10.371], [7.546, 9.519, 9.794], [1.221, 1.483, 8.803], [6.127, 2.892, 8.357], [3.434, 6.524, 5.968], [5.536, 5.415, 12.407], [3.928, 3.719, 7.305], [5.436, 10.142, 5.573], [4.317, 1.161, 7.522], [8.194, 6.815, 6.441], [3.628, 3.622, 5.716], [8.135, 2.38, 7.032], [9.462, 4.734, 16.346], [0.884, 2.815, 6.3], [3.536, 6.479, 7.578], [10.072, 0.842, 9.043], [1.424, 10.497, 6.379], [8.848, 4.271, 8.545], [2.868, 0.084, 5.643], [5.616, 8.594, 6.137], [9.397, 3.509, 10.982], [0.703, 9.109, 6.06], [5.211, 7.2, 14.488], [2.582, 3.776, 11.948], [4.826, 9.702, 9.977], [10.112, 3.799, 6.211], [3.951, 2.705, 9.751], [3.513, 5.989, 9.126], [1.507, 2.741, 7.816], [4.925, 5.373, 9.703], [9.259, 0.5, 11.354], [4.355, 8.313, 10.72], [3.296, 7.395, 9.907], [5.303, 1.584, 17.873], [6.854, 3.218, 19.791], [10.161, 0.679, 22.289], [8.413, 10.062, 22.002], [8.514, 0.234, 17.963], [6.661, 9.74, 23.814], [8.412, 7.339, 21.81], [8.408, 2.089, 21.802], [10.303, 4.831, 18.271], [6.342, 9.674, 16.283], [0.024, 0.77, 20.015], [4.91, 8.593, 23.391], [3.533, 8.347, 15.994], [1.623, 8.722, 17.872], [1.409, 8.595, 23.394], [1.409, 4.816, 22.004], [3.314, 0.912, 20.109], [4.91, 10.063, 21.999], [8.41, 3.34, 23.388], [8.184, 5.16, 18.69], [8.411, 4.814, 22.002], [6.521, 6.415, 20.218], [8.349, 7.125, 19.562], [3.161, 2.048, 23.758], [3.165, 7.299, 23.767], [10.456, 3.511, 19.665], [6.66, 5.928, 22.293], [1.784, 0.667, 18.14], [3.885, 8.929, 13.994], [2.928, 8.747, 20.048], [4.908, 4.815, 22.003], [6.657, 7.3, 23.762], [6.659, 2.048, 23.756], [3.264, 6.274, 20.182], [8.908, 6.731, 14.578], [4.906, 7.34, 21.807], [10.059, 8.611, 19.614], [4.908, 2.089, 21.802], [10.156, 2.046, 23.761], [1.41, 10.064, 22.001], [3.16, 0.679, 22.287], [1.407, 7.342, 21.812], [3.635, 8.632, 12.104], [6.619, 10.494, 18.321], [8.412, 8.592, 23.393], [1.404, 2.226, 19.611], [3.159, 9.741, 23.814], [1.406, 2.091, 21.804], [4.909, 3.34, 23.388], [10.162, 9.739, 23.818], [10.157, 7.297, 23.77], [1.303, 7.448, 19.663], [10.16, 5.93, 22.296], [10.32, 10.146, 18.363], [1.408, 3.342, 23.39], [6.662, 0.677, 22.286], [3.159, 5.93, 22.295], [5.457, 7.813, 16.548], [1.539, 5.923, 18.275], [3.22, 3.424, 19.532], [6.298, 0.662, 20.145], [3.424, 5.132, 18.48], [4.95, 7.77, 19.791], [5.055, 2.349, 19.746], [6.659, 4.488, 23.816], [4.615, 9.466, 18.359], [0.052, 9.685, 16.105], [10.182, 6.138, 20.107], [2.093, 9.69, 14.538], [10.159, 4.487, 23.818], [5.131, 3.072, 16.333], [3.158, 4.488, 23.818], [5.358, 10.186, 13.976], [0.65, 5.793, 12.941], [0.033, 7.061, 14.0], [8.652, 6.321, 16.261], [2.183, 3.217, 16.067], [1.689, 8.697, 16.031], [9.549, 1.772, 15.423], [1.386, 3.641, 14.556], [1.141, 3.242, 17.485], [3.454, 2.045, 15.795], [8.069, 2.24, 12.801], [1.985, 4.715, 13.299], [10.078, 10.425, 14.186], [10.34, 8.591, 13.208], [3.412, 4.443, 16.551], [5.365, 4.267, 18.162], [7.25, 3.319, 16.99], [3.024, 10.092, 18.88], [6.945, 6.53, 16.494], [8.223, 3.089, 14.866], [4.588, 6.807, 18.061], [6.543, 1.683, 15.195], [6.832, 8.488, 18.886], [9.396, 7.087, 17.658]]}, "structure_after_r2SCAN": {"cell_angstrom": [10.5, 10.5, 29.0], "elements": "O Si O O O O Si O O O Si O O Si O O Si Si Si O O Si O O O Si Si O Si O O O Si O O Si Si O O Si O Si O Si O O O O Si Si O O Si O O Si O O Si O O O O O O O Si O O O Si O O O Hf O O O O O Hf O O Hf O O Hf O O O Hf O O O Hf O O O Hf O Hf O O O O O O O O O O O Hf O O Hf Hf Hf O O Hf O O Hf Hf Hf Hf Hf Hf Hf O O O Hf Hf Hf O O O O O O Hf O O O Ge Ge Ge Ge O O O O O Ge Po O O O O Ge O Po O O O O", "tags": "010010001011001101110100101100110100100110001000000100100001011101101111112212221112112212212112212111222112122222112122222121222111111121111212111111111111111111111111", "positions_angstrom": [[7.891, 5.193, 6.321], [8.646, 2.058, 11.256], [6.822, 0.282, 8.05], [1.609, 0.13, 8.001], [1.597, 2.13, 10.22], [0.536, 1.276, 5.879], [8.693, 3.921, 6.985], [8.406, 7.182, 8.022], [3.333, 5.617, 13.794], [0.491, 7.145, 7.914], [8.871, 4.757, 10.076], [7.753, 1.873, 9.89], [2.058, 3.404, 5.371], [9.74, 7.282, 8.96], [9.784, 6.104, 10.073], [5.76, 7.443, 10.838], [4.563, 2.6, 8.259], [4.967, 5.566, 13.817], [7.012, 3.929, 18.26], [7.402, 5.228, 10.569], [5.439, 8.671, 7.754], [9.143, 10.161, 9.882], [3.94, 5.146, 5.232], [1.858, 6.798, 5.641], [2.424, 4.803, 9.535], [4.308, 0.776, 5.93], [5.933, 5.818, 10.831], [5.56, 4.359, 14.722], [6.03, 9.64, 8.904], [7.02, 7.79, 5.848], [1.096, 7.039, 15.199], [8.105, 9.993, 14.149], [7.302, 1.797, 8.316], [9.919, 8.735, 9.685], [4.41, 7.724, 5.486], [0.564, 7.515, 6.318], [6.657, -0.038, 14.679], [9.622, 7.086, 5.69], [4.414, 2.258, 5.182], [2.646, 3.397, 10.358], [7.548, 9.536, 9.797], [1.221, 1.483, 8.803], [6.127, 2.892, 8.357], [3.434, 6.524, 5.968], [5.488, 5.327, 12.302], [3.928, 3.719, 7.305], [5.436, 10.142, 5.573], [4.317, 1.161, 7.522], [8.194, 6.815, 6.441], [3.628, 3.622, 5.716], [8.135, 2.38, 7.032], [9.454, 4.602, 16.13], [0.884, 2.815, 6.3], [3.536, 6.479, 7.578], [10.068, 0.848, 9.023], [1.424, 10.497, 6.379], [8.848, 4.271, 8.545], [2.868, 0.084, 5.643], [5.616, 8.594, 6.137], [9.439, 3.496, 10.942], [0.703, 9.109, 6.06], [5.252, 7.129, 14.346], [2.666, 3.718, 11.927], [4.823, 9.677, 9.974], [10.112, 3.799, 6.211], [3.968, 2.67, 9.75], [3.515, 5.951, 9.101], [1.507, 2.741, 7.816], [4.948, 5.341, 9.621], [9.294, 0.504, 11.334], [4.349, 8.27, 10.68], [3.29, 7.349, 9.882], [5.294, 1.434, 17.659], [6.814, 3.108, 19.613], [10.17, 0.511, 22.063], [8.423, 9.895, 21.776], [8.514, 0.057, 17.733], [6.671, 9.573, 23.588], [8.422, 7.171, 21.584], [8.418, 1.921, 21.577], [10.308, 4.66, 18.083], [6.329, 9.568, 16.042], [0.032, 0.616, 19.777], [4.92, 8.425, 23.165], [3.545, 8.191, 15.832], [1.609, 8.544, 17.679], [1.419, 8.427, 23.169], [1.419, 4.648, 21.779], [3.323, 0.745, 19.889], [4.92, 9.896, 21.774], [8.419, 3.172, 23.163], [8.193, 5.016, 18.478], [8.421, 4.646, 21.777], [6.528, 6.278, 19.985], [8.353, 6.983, 19.344], [3.171, 1.88, 23.532], [3.175, 7.131, 23.541], [10.48, 3.367, 19.486], [6.67, 5.76, 22.068], [1.795, 0.498, 17.91], [3.928, 8.888, 13.894], [2.93, 8.591, 19.841], [4.918, 4.648, 21.777], [6.667, 7.132, 23.536], [6.669, 1.88, 23.53], [3.271, 6.117, 19.963], [8.921, 6.61, 14.367], [4.916, 7.172, 21.581], [10.055, 8.457, 19.415], [4.918, 1.922, 21.577], [10.166, 1.879, 23.536], [1.419, 9.897, 21.776], [3.17, 0.511, 22.062], [1.417, 7.174, 21.586], [3.583, 8.556, 12.043], [6.618, 10.35, 18.094], [8.421, 8.424, 23.167], [1.41, 2.064, 19.392], [3.169, 9.573, 23.589], [1.416, 1.924, 21.579], [4.918, 3.172, 23.162], [10.172, 9.571, 23.592], [10.167, 7.129, 23.545], [1.303, 7.281, 19.45], [10.169, 5.762, 22.07], [10.313, 9.974, 18.151], [1.418, 3.174, 23.165], [6.672, 0.509, 22.061], [3.169, 5.762, 22.069], [5.494, 7.694, 16.415], [1.539, 5.745, 18.067], [3.233, 3.261, 19.312], [6.312, 0.501, 19.913], [3.432, 4.978, 18.271], [4.94, 7.611, 19.582], [5.049, 2.188, 19.544], [6.669, 4.32, 23.59], [4.615, 9.313, 18.137], [0.041, 9.54, 15.911], [10.181, 5.981, 19.873], [2.128, 9.637, 14.436], [10.169, 4.32, 23.593], [5.131, 2.905, 16.126], [3.168, 4.32, 23.592], [5.417, 10.122, 13.711], [0.686, 5.718, 12.762], [0.036, 6.995, 13.79], [8.669, 6.212, 16.054], [2.165, 3.023, 15.879], [1.709, 8.566, 15.858], [9.612, 1.688, 15.254], [1.35, 3.543, 14.409], [1.114, 3.038, 17.285], [3.451, 1.88, 15.551], [8.063, 2.266, 12.73], [2.0, 4.666, 13.228], [10.116, 10.342, 14.039], [10.346, 8.527, 13.014], [3.383, 4.241, 16.37], [5.376, 4.136, 17.918], [7.28, 3.139, 16.839], [3.024, 9.931, 18.67], [6.964, 6.391, 16.301], [8.254, 3.004, 14.8], [4.586, 6.64, 17.856], [6.555, 1.575, 15.03], [6.799, 8.309, 18.569], [9.414, 6.967, 17.446]]}, "run_times": ["melt and quench of 2 cells with the learned potential PET-MAD, 64 runs (168 atoms): 3,401 to 5,595 s each on 4 vCPUs (AMD EPYC, Intel Xeon).", "r²SCAN relaxation, 128 runs (168 atoms): 415 to 2,333 s each on 16 vCPUs (AMD EPYC, Intel Xeon).", "HSE06 single point, 4 runs (168 atoms): 967 to 1,011 s each on 16 vCPUs (AMD EPYC)."]}